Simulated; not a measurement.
{"formula": "Mg2NiIr", "space_group": "Fm-3m", "property": "Bader charges", "method": {"name": "r²SCAN, with Bader's analysis of the density", "program": "our DFT code", "known_error": "In our tests on over 100 crystals, our DFT code's and VASP's mean charges of an element differed by 0.01 e in the median, and by about 0.3 e at most, in perchlorates, where our DFT code's match a calculation with all the electrons."}, "notes": ["A Bader charge is not an oxidation state: in a salt it's usually smaller, and in an alloy it also counts how the atoms share the space.", "Our own script averages the atoms' charges, and gives any maximum of the density on a bond between two like atoms of a non-metal or metalloid to those atoms.", "Electrons between the atoms, as in an electride, count as an atom's unless the density has a maximum there.", "The values leave out spin–orbit coupling."], "values": {"mean_charges_e": {"Mg": 1.59, "Ni": -0.78, "Ir": -2.4}, "mean_basin_volumes_Å3": {"Mg": 5.0, "Ni": 17.6, "Ir": 29.3}}, "structure": {"cell": {"a": 6.104}, "sites": [["Mg", "8c", 0.25, 0.25, 0.25], ["Ni", "4a", 0, 0, 0], ["Ir", "4b", 0.5, 0.5, 0.5]], "relaxed_in": "r²SCAN", "starting_structure": "a calculated one from the Alexandria database"}, "ground_state": {"method": "r²SCAN", "program": "our DFT code", "energy_above_hull_meV_per_atom": 62, "magnetic_order": "none"}, "run_times": {"this_property": ["Our DFT code, r²SCAN single point with Bader charges (4 atoms, 16×16×16 k-mesh): 9 s on 4 vCPUs (AMD EPYC)."]}}